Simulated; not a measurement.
{"formula": "MgPdBi", "space_group": "F-43m", "property": "phonon-limited electrical resistivity", "method": {"name": "Harmonic phonons and their coupling to the electrons by linear response in r²SCAN, without spin–orbit coupling, and then the Boltzmann equation, whose result our own script scales to the converged plasma energy", "program": "dft", "known_error": "In our tests it gave 0.35 to 1.6 times the measured resistivities of 37 compounds, and typically 0.85 times."}, "notes": ["The mesh of phonons stands for a supercell 14 Å wide. The electrons' smearing of 0.4 eV, with which the phonons were calculated, can hide a weak charge-density wave. For the sums over the Fermi surface, the phonons and their coupling were interpolated onto a much denser mesh.", "The wire is a square one along an edge of the cubic cell, whose walls scatter every electron diffusely. Wires in other directions may differ: in our two tests on cubic metals, they gave up to 7% more in NiAl, and about twice as much in ReO₃.", "Spin–orbit coupling is left out, which may matter with Bi.", "In our tests on 20 superconductors, λ in r²SCAN was typically 1.5 times the value inferred from experiment."], "caution": "Some of these results are doubtful; see the notes after them.", "values": {"resistivity_300K_microohm_cm": 11, "resistivity_rise_300K_percent_per_K": 0.35, "resistivity_77K_microohm_cm": 2.1, "resistivity_of_8nm_wire_along_best_of_three_axes_300K_microohm_cm": 25, "current_weighted_mean_free_path_300K_nm": 12, "drude_lifetime_300K_fs": 12, "electronic_thermal_conductivity_by_wiedemann_franz_300K_W_per_m_K": 66, "plasma_energy_eV": 6.0, "root_mean_square_fermi_speed_1e6_m_per_s": 0.91, "states_of_both_spins_at_fermi_level_per_eV_per_atom": 0.37, "electron_phonon_coupling_lambda": 0.35, "transport_electron_phonon_coupling": 0.34, "phonon_energy_below_which_half_of_the_transport_coupling_lies_meV": 11, "phonon_energy_below_which_half_of_the_resistivity_at_77K_lies_meV": 10}, "structure": {"cell": {"a": 6.461}, "sites": [["Mg", "4a", 0, 0, 0], ["Pd", "4c", 0.25, 0.25, 0.25], ["Bi", "4b", 0.5, 0.5, 0.5]], "relaxed_in": "r²SCAN", "starting_structure": "a calculated one, made by putting other elements into a structure from the Materials Project or the Crystallography Open Database and relaxing it with the learned potential PET-OMat"}, "ground_state": {"method": "r²SCAN", "program": "dft", "energy_above_hull_meV_per_atom": 0, "magnetic_order": "none"}, "notes_on_the_results": {"notes": ["In μΩ cm, the resistivity is 1207 times the transport coupling, λ_tr, over the square of the plasma energy in eV, times 0.97 for how fully 300 K excites the phonons, and times 1.00 for the rest: the current favours the states that scatter least, and the bands change within kT of the Fermi level. The rise with temperature and the value at 77 K are by Ziman's formula, which at 77 K lay 10 to 80% above the full Boltzmann equation in our tests.", "The mean free path isn't scaled to the converged plasma energy, and its convergence with the mesh for the Fermi surface wasn't checked. With an eighth of the points on the mesh for the Fermi surface, the resistivity comes out within 1%, and the wire's differs by under 1%. The full mesh's density of states is within 3% of the converged one. The phonons' own mesh wasn't refined. The phonons were calculated directly at none of the wavevectors that would double the primitive cell, so an instability there could be missed."]}, "run_times": {"this_property": ["r²SCAN single point (3 atoms, 5×5×5 k-mesh): 4 s on 4 vCPUs (Intel Xeon).", "r²SCAN relaxation, 2 runs (3 atoms, 2 steps): 6 s (8×8×8 k-mesh) and 12 s (15×15×15 k-mesh) on 4 vCPUs (Intel Xeon).", "r²SCAN DFPT electron–phonon coupling with its ground state, Boltzmann resistivity and Eliashberg equations (3 atoms, 9×9×9 k-mesh, 3×3×3 q-mesh, 26×26×26 fine k- and q-mesh): 6.7 min on 16 vCPUs (Intel Xeon).", "Together these used 1.8 vCPU-hours."]}}